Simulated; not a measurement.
{"formula": "Cr2AlC", "space_group": "R-3m", "property": "Bader charges", "method": {"name": "r²SCAN, with Bader's analysis of the density", "program": "our DFT code", "known_error": "In our tests on over 100 crystals, our DFT code's and VASP's mean charges of an element differed by 0.01 e in the median, and by about 0.3 e at most, in perchlorates, where our DFT code's match a calculation with all the electrons."}, "notes": ["A Bader charge is not an oxidation state: in a salt it's usually smaller, and in an alloy it also counts how the atoms share the space.", "Our own script averages the atoms' charges, and gives any maximum of the density on a bond between two like atoms of a non-metal or metalloid to those atoms.", "Electrons between the atoms, as in an electride, count as an atom's unless the density has a maximum there.", "The remaining notes are on the crystal's structure and ground state.", "r²SCAN puts the magnetic metals Cr, Fe and Co too low in energy beside many of their compounds, so one that has been made can seem unstable, most of all where that element is among its competing phases.", "r²SCAN can give a metal moments that are too large, or that the real one lacks, and can choose the wrong order."], "caution": "The crystal's structure or ground state is in some doubt; see the notes after the results.", "structure": {"cell": {"a": 2.922, "c": 19.261}, "sites": [["Cr", "6c", 0, 0, 0.2218], ["Al", "3a", 0, 0, 0], ["C", "3b", 0, 0, 0.5]], "relaxed_in": "r²SCAN", "starting_structure": "a calculated one from the Alexandria database"}, "values": {"mean_charges_e": {"Cr": 0.75, "Al": 0.08, "C": -1.57}, "mean_basin_volumes_Å3": {"Cr": 11.0, "Al": 15.5, "C": 9.9}}, "ground_state": {"method": "r²SCAN", "program": "our DFT code", "energy_above_hull_meV_per_atom": 55, "magnetic_order": "antiferromagnetic"}, "notes_on_the_results": {"notes": ["The remaining notes are on the crystal's structure and ground state.", "The crystal lies 55 meV per atom above another structure of this formula, one from the Materials Project in space group P6_3/mmc."]}, "run_times": {"this_property": ["Our DFT code, r²SCAN single point with Bader charges (8 atoms, 1,323 k-points, spin-polarised): 17 s on 16 vCPUs (AMD EPYC)."]}}